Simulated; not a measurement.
{"formula": "K3(S2O7)(HSO4)", "space_group": "P2_1/c", "property": "refractive index and optical absorption", "method": {"name": "r²SCAN by independent particles, moved to HSE06's gap, without excitons, local fields, phonons or spin–orbit coupling", "program": "dft", "known_error": "In our tests on 54 crystals with direct gaps over 1.2 eV, it missed the refractive index measured below the gap by 3% on average, while Abbe numbers were about a quarter too high, and absorption near the edge was often only half the measured."}, "notes": ["The onsets share the error of HSE06's gap. In our tests on 19 crystals other than halides to which it gave over 6 eV, HSE06 missed the measured gap, mostly an edge of absorption, by 0.65 eV on average, and was usually too narrow.", "The remaining notes are on the crystal's structure and ground state.", "The gap in r²SCAN is typically 20 to 30% too narrow, by our tests."], "structure": {"cell": {"a": 13.286, "b": 8.186, "c": 9.677, "beta": 96.89}, "sites": [["K", "4e", 0.0608, 0.0782, 0.2684], ["K", "4e", 0.3124, 0.1149, 0.6486], ["K", "4e", 0.3305, 0.6401, 0.7904], ["H", "4e", 0.5052, 0.5896, 0.4006], ["S", "4e", 0.1019, 0.7288, 0.0111], ["S", "4e", 0.2087, 0.0289, 0.947], ["S", "4e", 0.4883, 0.2507, 0.4193], ["O", "4e", 0.0012, 0.6798, 0.9516], ["O", "4e", 0.1089, 0.5933, 0.4318], ["O", "4e", 0.1119, 0.7331, 0.6585], ["O", "4e", 0.1708, 0.1579, 0.8527], ["O", "4e", 0.1827, 0.6264, 0.971], ["O", "4e", 0.2242, 0.075, 0.093], ["O", "4e", 0.2909, 0.5643, 0.4011], ["O", "4e", 0.3922, 0.1699, 0.3759], ["O", "4e", 0.4234, 0.6482, 0.0884], ["O", "4e", 0.4863, 0.2097, 0.0791], ["O", "4e", 0.497, 0.0918, 0.8487]], "relaxed_in": "r²SCAN", "starting_structure": "a measured one from the Crystallography Open Database"}, "values": {"refractive_index_at_long_wavelengths": 1.53, "electronic_permittivity": 2.35, "refractive_index_at_589_nm": 1.54, "refractive_index_at_589_nm_by_polarisation": {"nearly perpendicular to the ab plane": 1.53, "at 3° from a": 1.54, "along b": 1.55}, "birefringence_at_long_wavelengths": 0.015, "birefringence_at_589_nm": 0.016, "abbe_number": 83, "onset_of_direct_absorption_at_1_per_μm_eV": 8.57, "onset_above_band_gap_eV": 1.25, "onset_of_direct_absorption_at_10_per_μm_eV": 9.32, "direct_absorption_at_589_nm_per_μm": 0, "efficiency_of_an_ideal_solar_cell_0.5_μm_thick_by_direct_absorption_percent": 0.0}, "ground_state": {"method": "r²SCAN", "program": "dft", "energy_above_hull_meV_per_atom": 1, "magnetic_order": "none"}, "notes_on_the_results": {"notes": ["Every transition is moved up by 1.19 eV, which makes the least direct gap 7.33 eV, as in HSE06. That is also its band gap.", "The transition across r²SCAN's least direct gap, at Γ, is forbidden or nearly so: its Kane energy 2|p|²/m is under 0.01 eV. The first transition at that point whose mean Kane energy is 1 eV or more lies 1.94 eV higher.", "Direct absorption that is under 1 per μm, but can still matter in a thick piece, begins at the least direct gap of 7.33 eV.", "Some polarisation reaches 1 per μm at 8.54 eV, and at 8.80 eV all of them do, a spread of 0.26 eV. The first polarisation lies at 37° from a and the last at 37° from a, 75° apart.", "Up to 14 eV, the mean ε₂, smoothed by 0.1 eV, has a peak of 3.1 at 11.1 eV."]}, "run_times": {"this_property": ["HSE06 single point with band energies (72 atoms, 9 k-points, bands at 7 k-points): 57 s on 32 vCPUs (AMD EPYC).", "r²SCAN single point with independent-particle optics (72 atoms, 18 k-points, 459 bands, k·p interpolation between the k-points): 89 s on 16 vCPUs (AMD EPYC).", "r²SCAN single point with independent-particle optics (72 atoms, 18 k-points, 1 k-point for the optics, 149 empty bands): 66 s on 16 vCPUs (AMD EPYC).", "Together these used 72 vCPU-minutes."]}}